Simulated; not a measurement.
{"formula": "RuGe", "space_group": "Pnma", "property": "electric field gradients and quadrupole couplings", "method": {"name": "r²SCAN", "program": "dft", "known_error": "In our tests on 74 crystals, 83 quadrupole couplings of various elements lay typically 10% from the measured ones, and within 25% four times in five, though small ones can be far off."}, "notes": ["The gradients are for atoms at rest. Vzz is the tensor's principal value of largest size. A coupling is the size of eQVzz/h, for the isotope's tabulated quadrupole moment Q (Stone, IAEA, INDC(NDS)-0833, 2021)."], "caution": "Some of these results are doubtful; see the notes after them.", "values": {"sites": {"Ru": {"Vzz_1e21_V_per_m2": 5.78, "asymmetry": 0.49, "isotope": "101Ru", "quadrupole_coupling_size_MHz": 64.3, "highest_NQR_line_MHz": 18.5}, "Ge": {"Vzz_1e21_V_per_m2": -9.5, "asymmetry": 0.73, "Vzz_axis": "at 22° to its shortest bond (to Ru)", "isotope": "73Ge", "quadrupole_coupling_size_MHz": 45.0, "highest_NQR_line_MHz": 7.17}}}, "structure": {"cell": {"a": 5.929, "b": 3.074, "c": 6.455}, "sites": [["Ru", "4c", 0.0085, 0.25, 0.1968], ["Ge", "4c", 0.1901, 0.25, 0.5562]], "relaxed_in": "r²SCAN", "starting_structure": "a calculated one from the Alexandria database"}, "ground_state": {"method": "r²SCAN", "program": "dft", "energy_above_hull_meV_per_atom": 56, "magnetic_order": "none"}, "notes_on_the_results": {"notes": ["By Löwdin's projections, Ge's p orbital along the axis of Vzz holds 1.00 electrons, and the two across it 0.84 each on average. These counts move charge from anions to cations, so they compare only between sites with like neighbours, and to about 0.03 electron. In our tests an imbalance of under 0.2 electron followed the gradient poorly.", "At Ru, a coarser mesh of k-points may change the gradient by up to a quarter, or by 0.04 × 10²¹ V/m² where it is small.", "The remaining notes are on the crystal's structure and ground state.", "Another structure of this formula, one from the Materials Project in space group P2_13, lies 49 meV per atom below the crystal."]}, "run_times": {"this_property": ["r²SCAN single point with electric field gradients, 2 runs (8 atoms): 12 s (1,568 k-points) and 19 s (3,240 k-points) on 16 vCPUs (AMD EPYC).", "r²SCAN single point (8 atoms, 720 k-points): 31 s on 4 vCPUs (AMD EPYC).", "Together these used 10 vCPU-minutes."]}}